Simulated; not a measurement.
{"title": "Selective deposition: TiCl₄ [titanium tetrachloride] on a layer of the inhibitor AcOH [acetic acid] on amorphous Si₃N₄ with 4.3 NH₂ and 4.3 NH per nm²", "layer": {"each_molecule_binds_by": "AcOH + NH₂* → C₂H₃O₂* + NH₃", "molecules_in_the_full_cell": 5, "molecules_per_nm2": 4.3, "note": "The layer is taken as given here, whether or not it would form and last at a process's temperature."}, "notation": "A star marks what is bound to the surface, and an inhibitor's group is written as its formula in square brackets.", "series": [{"series": "Selective deposition: TiCl₄ [titanium tetrachloride] on a layer of AcOH [acetic acid] on each surface", "what_changes": "the surface"}, {"series": "Selective deposition: each precursor on a layer of AcOH [acetic acid] on amorphous Si₃N₄ with 4.3 NH₂ and 4.3 NH per nm²", "what_changes": "the precursor"}, {"series": "Selective deposition: TiCl₄ [titanium tetrachloride] on a layer of each inhibitor on amorphous Si₃N₄ with 4.3 NH₂ and 4.3 NH per nm²", "what_changes": "the inhibitor"}], "method": {"slab": "The slab was cut from a glass that learned NEP potentials quenched from the melt, and that r²SCAN+rVV10 relaxed to zero stress. Its lower part is held, and the cut bonds there are capped with H. The learned PET-MAD-S 1.6 annealed both the glass and the slab's top, and r²SCAN+rVV10 then chose among several forms. Learned potentials proposed the layer's packing. For this record DFT relaxed all but the 39 held atoms of the slab's 125 (Si₃₁C₁₀H₃₃N₄₁O₁₀), in a periodic cell of 10.73 by 10.87 Å at 87° (1.16 nm²) that is 27.5 Å high. Those atoms and that height are the full layer's.", "dft": "Plane-wave PAW DFT, with a cutoff of 540 eV (around which the plane waves fade out), the Γ point alone, Gaussian smearing of 0.01 eV and a dipole correction. Each gas is one molecule in a box, at the same cutoff. Structures were converged on r²SCAN+rVV10's own forces, to 0.05 eV/Å, or at worst 0.1, unless a doubt says otherwise, by our optimiser, in which a learned potential only chooses the next point. Each energy is then a single point with a search for lower electronic states, magnetic ones included. The values in HSE06-D3(BJ), optB88-vdW, rev-vdW-DF2 and ωB97M-V are such single points on r²SCAN+rVV10's structures, and not those methods' own minima or saddles.", "search": "The structures were proposed by the potential PET-MAD (PET-MAD-S 1.6, learned from r²SCAN without spin), with D3(BJ) added. For binding, the whole precursor was dropped on the layer from up to 32 starts, and the lowest were briefly annealed with the layer. A reaction's own start counts as bound too, unless the potential's way in to it has a hump that would hinder it. A lower start behind such a hump is noted, or listed as a reaction if it binds by over 1.8 eV. Each search's energies count from the lowest, in DFT, of a few forms of the layer alone, among them any lower one that it had itself made. These reactions were searched, unless a note says otherwise: up to three sorts with the face itself, at the roomiest places that the layer leaves, and the likeliest of a few sorts of attack on the inhibitor. For each, the precursor was lowered into the layer from up to 32 starts, held with its bonds half made, and annealed. The lowest structures were climbed to saddles, or scanned along those bonds. Where the top was low, the precursor was also drawn back out by stages, to look for a higher point on its way in. DFT then converged the best path's top and its products, but didn't follow the path between them. A saddle has a negative curvature in DFT along the reacting bonds, and may have soft unstable motions besides. Where none was reached, the top is a structure that springs held, without the springs' energy, which can lie above or below the true saddle. Where the way in has a top too, the values are for the one whose free energy at 500 K is estimated to be higher, and each rate takes whichever is higher by its own method and temperature. A second learned potential also annealed some of the best structures, and its structure is used where DFT found that clearly lower. A lower pose or path, or another reaction altogether, may exist.", "states": "All of these are r²SCAN+rVV10's, unless a key names another method. An atom's number is its place in the cell, and a bonded neighbour is any atom within about 1.3 times the sum of the covalent radii, which at a saddle can be a mere contact. Energies count from the surface before the step, with any arriving gas far away. A slab's gap and edges are those of the whole thin slab at its k-points, surface states and underside included, so they aren't the material's own. The dipole is the whole cell's, and is positive where its positive end is on top. The room above a site is the mean distance to the inhibitors' nearest heavy atom from points 1.5, 3 and 4.5 Å above it, each counted up to 6 Å. Positions are those of the precursor and the atoms that hold it, with the vacuum along +z.", "rates": "Rates are by transition-state theory, from each named method's energies on r²SCAN+rVV10's structures, with a value for each temperature. The spread is the range of the methods' logarithms. rev-vdW-DF2 and optB88-vdW are close kin, so their agreement shows little. Gases are ideal, with their translation, rigid rotation, symmetry number and spin. Calculated vibrations are r²SCAN+rVV10's harmonic ones, of the whole molecule and of the surface's light atoms that it engages. A small imaginary one counts as real, and any under 50 cm⁻¹ is raised to that. Estimated vibrations come from a rule of ours, which turns a gas's rigid motions into soft vibrations and is fitted to calculated ones, so their prefactors are only typical ones. On 919 calculated states, most of them outside that fit, it misses the free energy's thermal part by 12% on average (about 13-fold in a rate at 280 °C), and by far more with bulky ligands, so it's shifted to match a like calculated state where there is one. Every site is taken to cover 0.2 nm², to match the calculated one, to ignore its neighbours and to trap each molecule that strikes it while it's empty. Desorption follows from that by detailed balance. “At once” marks a constant over kT/h, about 10¹³ s⁻¹, where this theory fails and no spread is given. A reaction's rate is how fast an unreacted site is converted for good, if that were its only reaction. A product can fall back until its by-product leaves, or until a further step uses it up, which is assumed to take a second. Only the time that a site spends unreacted is counted, so a rate can exceed that step's. The rate includes the wait for a molecule, so it can't exceed the collisions, and methods that all reach that limit may still differ on the barrier. Tunnelling, other conformers and a weakly bound molecule's free gliding are left out, so the spread isn't the whole error. These are single steps on an ideal face, and not rates of growth."}, "known_errors": ["This method's transition states missed our check against measurements: r²SCAN+rVV10 put 18 of 19, mostly of small molecules on silicon and metals, lower against the gas than experiments do, and was off by 0.38 eV on average (76% of their mean size, or 3.7 decades in a rate at 250 °C), and rev-vdW-DF2 by 0.30 eV (59%). A second check judged r²SCAN+rVV10's mean errors by pass marks that we fixed beforehand. Its measurements are mostly of small molecules, and its desorptions mostly of weakly bound ones, near 200 K. The 55 free-energy barriers to desorption from metals were 22% off, mostly too high, which passes, but is no better than guessing one value for all (rev-vdW-DF2 was 30% off, mostly too low, and misses). Without Au and Ag r²SCAN+rVV10's error is 32%, which would miss. The 31 on bare oxides and graphite were 18% off, which passes (rev-vdW-DF2 was 29% off, and misses). The 20 prefactors of desorption were 1.5 decades off, mostly too high, which only just passes, but is no better than guessing one value for all. The 16 free-energy barriers to a first reaction on metals were 26% off, mostly too low, which misses (rev-vdW-DF2 was 26% off, mostly too low, and misses). The 14 free-energy barriers to a layer's decomposition on metals were 51% off, mostly too high, which misses, and is no better than guessing one value for all (rev-vdW-DF2 was 50% off, and misses). The worst was four times too high, in a perfect layer that left its fragments no free site, and 3 more layers gave no value. The 10 chances that a precursor reacts at a collision were 4.2 decades off, too high in 8, which misses, and is no better than guessing one value for all (rev-vdW-DF2 was 4.0 decades off, too high in 8, and misses). About half of those references are our estimates from the dose that saturates a face, whereas the calculation is for its best site. The 12 chances that H₂ or CH₄ reacts at a collision with a metal were 1.6 decades off, too high in 12, which passes (rev-vdW-DF2 was 1.0 decades off, too high in 10, and passes). The 43 full layers' densities were 27% off, which misses. On metals the outcome was right for 42 of 43 molecules that react on heating, and 18 of 27 that leave whole, which misses. Another 5 of its slowest cases hadn't ended. No rate was checked for a precursor of Mo, Ru or Hf, on a native oxide, or for any precursor on a layer.", "The layer is one packing in a small periodic cell, on an ideal slab, and a missing molecule repeats in every cell. A real layer has a range of gaps, and boundaries and dirt, and can spread aside to make room. A co-reactant can also change it, as by hydrolysing a silane's remaining ligands. So these numbers don't say whether a real film grows. No barrier in a layer has been checked against a measurement.", "Forty cases on layers were searched again, from another seed and with twice the effort. In r²SCAN+rVV10, 76 bound states moved by 0.06 eV on average (5% of the binding), and three were lower by 0.2 to 0.9 eV. 126 reactions' tops moved by 0.15 eV (13% of their mean distance from the gas's level): 12 were lower by 0.2 to 1.3 eV, and 14 higher by 0.2 to 1.0. So the fastest rate at 250 °C moved over a hundredfold on 17 of 75 faces. Both searches share their potentials and their rules for sites, and can miss the same path.", "Outside the rates, energies are electronic ones, extrapolated to no smearing, with no zero-point, thermal or entropy terms and no spin–orbit coupling. They hold for this slab and coverage, and the slab's size wasn't varied for this case.", "These are calculated steps on ideal slabs, and no forecast of whether or where a film grows, even where the methods agree. A rule that we built on such steps called 22 of 50 published cases of selective deposition rightly (44%), where always saying “no selectivity” gets 25.", "The Si₃N₄ slab isn't in its lowest form. The values here count from the slab as it was prepared, unless they say otherwise."], "doubts": ["This is one patch of 1.2 nm² of one glass, whose sites differ from each other and from other patches'. Its top has tetrahedra that share an edge, which may be unusually reactive."], "on_the_full_layer": {"the_layer_alone": {"room_above_the_roomiest_site_Å": 3.1, "gap_eV": {"r²SCAN+rVV10": 3.98, "HSE06-D3(BJ)": 4.91}, "band_edges_from_the_vacuum_eV": {"r²SCAN+rVV10": {"highest_filled": -5.24, "lowest_empty": -1.26}, "HSE06-D3(BJ)": {"highest_filled": -5.87, "lowest_empty": -0.96}}, "dipole_e_Å": 0.0}, "binding": {"value": {"quantity": "adsorption energy of the whole precursor, which is negative where it binds", "eV": {"r²SCAN+rVV10": -1.09, "HSE06-D3(BJ)": -1.15, "optB88-vdW": -1.05, "rev-vdW-DF2": -0.79}, "agreement": "The slab's 4 methods with dispersion agree on the sign, and span 0.36 eV, or 33% of r²SCAN+rVV10's value."}, "held_by": "bonding of its Ti to an inhibitor's O, bonding of its Ti to the face's N and hydrogen bonding of its Cl to the face's H", "shortest_distances_Å": {"its Cl to the face's H": 2.36, "its Ti to the face's N": 2.29, "its Ti to an inhibitor's O": 2.07}, "height_of_its_Ti_above_the_undisturbed_layer's_highest_heavy_atom_Å": -0.6, "bader_charge_of_the_bound_molecule_e": -0.16}, "reactions": [{"sort": "exchange of its Cl with the face's N–H", "equation": "N–H* + TiCl₄ → N–TiCl₃* + HCl", "outcome": "DFT converged a saddle, which in the learned potential leads from the whole precursor to the products. On the way in between the inhibitors, the potential found no hump that lay above both its own top of the reaction and a level 1.1 eV under the gas.", "values": [{"quantity": "energy of the saddle, from the layer and the gas apart", "eV": {"r²SCAN+rVV10": 0.24, "HSE06-D3(BJ)": 0.22, "optB88-vdW": 0.26, "rev-vdW-DF2": 0.5}, "agreement": "The slab's 4 methods with dispersion agree on the sign, and span 0.28 eV, or 117% of r²SCAN+rVV10's value."}, {"quantity": "barrier, from the bound precursor to the saddle", "eV": {"r²SCAN+rVV10": 1.33, "HSE06-D3(BJ)": 1.37, "optB88-vdW": 1.31, "rev-vdW-DF2": 1.29}, "agreement": "The slab's 4 methods with dispersion span 0.08 eV, or 6% of r²SCAN+rVV10's value."}, {"quantity": "reaction energy with all the products on the surface, from the layer and the gas apart", "eV": {"r²SCAN+rVV10": -0.14, "HSE06-D3(BJ)": -0.22, "optB88-vdW": -0.15, "rev-vdW-DF2": 0.11}, "agreement": "The slab's 4 methods with dispersion disagree on the sign, and span 0.33 eV, or 236% of r²SCAN+rVV10's value."}, {"quantity": "reaction energy with its last product in the gas, from the layer and the gas apart", "eV": {"r²SCAN+rVV10": 0.04, "HSE06-D3(BJ)": -0.13, "optB88-vdW": 0.02, "rev-vdW-DF2": 0.21}, "agreement": "The slab's 4 methods with dispersion disagree on the sign, and span 0.34 eV, about a value near zero."}], "states": [{"state": "the reaction's top", "energy_eV": 0.24, "lengths_Å": {"H90–Cl128": 1.44, "Ti126–N72": 1.96, "N72–H90": 1.47, "Ti126–Cl128": 3.22}, "height_of_its_Ti_above_the_undisturbed_layer's_highest_heavy_atom_Å": -1.0, "bonded_neighbours_Å": {"N72": "Si69 1.78, Si59 1.79, Ti126 1.96", "H90": "Cl128 1.44", "Ti126": "N72 1.96, O108 2.06, Cl127 2.21, Cl130 2.24, Cl129 2.25", "Cl128": "H90 1.44"}, "bader_charges_e": {"N72": -2.0, "H90": 0.41, "Ti126": 2.13, "Cl128": -0.53}, "gap_eV": {"r²SCAN+rVV10": 1.72, "HSE06-D3(BJ)": 2.81}, "dipole_e_Å": -0.29}, {"state": "the products on the surface", "energy_eV": -0.14, "lengths_Å": {"H90–Cl128": 1.34, "Ti126–N72": 1.87, "N72–H90": 3.52, "Ti126–Cl128": 3.72}, "height_of_its_Ti_above_the_undisturbed_layer's_highest_heavy_atom_Å": -1.1, "bonded_neighbours_Å": {"N72": "Si69 1.75, Si59 1.76, Ti126 1.87", "H90": "Cl128 1.34", "Ti126": "N72 1.87, O108 2.09, Cl127 2.22, Cl130 2.25, Cl129 2.29", "Cl128": "H90 1.34"}, "bader_charges_e": {"N72": -2.01, "H90": 0.42, "Ti126": 2.13, "Cl128": -0.46}, "gap_eV": {"r²SCAN+rVV10": 1.99, "HSE06-D3(BJ)": 3.11}, "dipole_e_Å": -0.26}, {"state": "the surface without what leaves", "energy_eV": 0.04, "lengths_Å": {"Ti126–N72": 1.84}, "height_of_its_Ti_above_the_undisturbed_layer's_highest_heavy_atom_Å": -1.1, "bonded_neighbours_Å": {"N72": "Si69 1.76, Si59 1.76, Ti126 1.84", "Ti126": "N72 1.84, O108 2.09, Cl130 2.25, Cl127 2.26, Cl129 2.26"}, "bader_charges_e": {"N72": -1.99, "Ti126": 2.12}, "gap_eV": {"r²SCAN+rVV10": 2.12, "HSE06-D3(BJ)": 3.23}, "dipole_e_Å": -0.24}], "positions_Å": {"the reaction's top": "Si59 -0.08 8.52 12.43; Si69 2.15 9.36 12.85; N72 0.91 8.64 13.91; H90 1.96 7.88 14.61; O108 0.87 10.80 15.37; Ti126 0.12 8.91 15.69; Cl127 -1.92 9.72 15.83; Cl128 3.14 7.81 15.44; Cl129 -0.62 6.78 15.75; Cl130 0.90 8.99 17.79"}}, {"sort": "an attack at the O that anchors the inhibitor, with a ligand going to the face's Si", "equation": "[C₂H₃O₂]* + TiCl₄ → Cl* + [C₂H₃O₂]TiCl₃", "outcome": "DFT converged a saddle, which in the learned potential leads from the whole precursor to the products. On the way in between the inhibitors, the potential found no hump that lay above both its own top of the reaction and a level 1.1 eV under the gas.", "values": [{"quantity": "energy of the saddle, from the layer and the gas apart", "eV": {"r²SCAN+rVV10": 0.64, "HSE06-D3(BJ)": 0.58, "optB88-vdW": 0.47, "rev-vdW-DF2": 0.68}, "agreement": "The slab's 4 methods with dispersion agree on the sign, and span 0.21 eV, or 33% of r²SCAN+rVV10's value."}, {"quantity": "barrier, from the bound precursor to the saddle", "eV": {"r²SCAN+rVV10": 1.72, "HSE06-D3(BJ)": 1.74, "optB88-vdW": 1.53, "rev-vdW-DF2": 1.47}, "agreement": "The slab's 4 methods with dispersion span 0.27 eV, or 16% of r²SCAN+rVV10's value."}, {"quantity": "reaction energy with its last product in the gas, from the layer and the gas apart", "eV": {"r²SCAN+rVV10": 0.34, "HSE06-D3(BJ)": 0.35, "optB88-vdW": 0.41, "rev-vdW-DF2": 0.32}, "agreement": "The slab's 4 methods with dispersion agree on the sign, and span 0.09 eV, or 26% of r²SCAN+rVV10's value."}], "states": [{"state": "the reaction's top", "energy_eV": 0.64, "lengths_Å": {"Ti126–O100": 2.56, "Cl127–Si64": 3.59, "Ti126–Cl127": 2.24, "O100–Si64": 2.03}, "height_of_its_Ti_above_the_undisturbed_layer's_highest_heavy_atom_Å": 0.0, "other_changes_among_the_surface's_own_bonds": "Si64–O101 formed", "bonded_neighbours_Å": {"Si64": "N65 1.68, N43 1.73, N55 1.74, O101 1.96, O100 2.03, C99 2.40", "O100": "C99 1.29, Si64 2.03", "Ti126": "Cl128 2.18, Cl129 2.19, Cl130 2.20, Cl127 2.24", "Cl127": "Ti126 2.24"}, "bader_charges_e": {"Si64": 3.21, "O100": -1.34, "Ti126": 2.05, "Cl127": -0.56}, "gap_eV": {"r²SCAN+rVV10": 1.06, "HSE06-D3(BJ)": 2.15}, "dipole_e_Å": -0.26}, {"state": "the surface without what leaves", "energy_eV": 0.34, "lengths_Å": {"Cl127–Si64": 2.08}, "bonded_neighbours_Å": {"Si64": "N65 1.68, N43 1.69, N55 1.70, Cl127 2.08", "Cl127": "Si64 2.08"}, "bader_charges_e": {"Si64": 3.18, "Cl127": -0.8}, "gap_eV": {"r²SCAN+rVV10": 3.97, "HSE06-D3(BJ)": 4.91}, "dipole_e_Å": -0.15}], "notes_on_the_results": {"doubts": ["In the learned potential its products didn't keep the equation's bonds while they lay together on the surface, so only their energy apart is given."]}}], "rates": {"celsius": [150, 250, 350], "gas_pressure_Pa": 10, "log10_collisions_with_a_site_per_second": [4.3, 4.2, 4.2], "the_whole_molecule": {"vibrations": "estimated", "entropy_of_adsorption_J_per_mol_K_at_250_C_and_1_bar": -184, "desorption": {"log10_prefactor_per_second_at_250_C": 17.6, "arrhenius_activation_energy_eV_at_250_C": {"r²SCAN+rVV10": 1.11, "rev-vdW-DF2": 0.81, "optB88-vdW": 1.07, "HSE06-D3(BJ)": 1.18}, "log10_rate_constant_per_second": {"r²SCAN+rVV10": [4.4, 6.9, 8.6], "rev-vdW-DF2": [7.9, 9.8, 11.0], "optB88-vdW": [4.8, 7.3, 8.9], "HSE06-D3(BJ)": [3.6, 6.3, 8.1], "spread": [4.3, 3.5, 2.9]}}, "log10_share_of_sites_taken_if_it_did_not_react": {"r²SCAN+rVV10": [-0.4, -2.7, -4.4], "rev-vdW-DF2": [-3.7, -5.6, -6.9], "optB88-vdW": [-0.6, -3.0, -4.7], "HSE06-D3(BJ)": [-0.1, -2.1, -3.9], "spread": [3.6, 3.5, 3.0]}}, "reactions": [{"equation": "N–H* + TiCl₄ → N–TiCl₃* + HCl", "vibrations": "calculated and estimated", "over_its_transition_state_from_the_bound_molecule": {"log10_prefactor_per_second_at_250_C": 13.1, "arrhenius_activation_energy_eV_at_250_C": {"r²SCAN+rVV10": 1.32, "rev-vdW-DF2": 1.28, "optB88-vdW": 1.3, "HSE06-D3(BJ)": 1.36}, "log10_rate_constant_per_second": {"r²SCAN+rVV10": [-2.7, 0.3, 2.4], "rev-vdW-DF2": [-2.1, 0.8, 2.7], "optB88-vdW": [-2.4, 0.5, 2.5], "HSE06-D3(BJ)": [-3.1, 0.0, 2.1], "spread": [1.0, 0.8, 0.6]}}, "log10_reverse_rate_constant_per_second": {"r²SCAN+rVV10": [8.1, 9.0, 9.7], "rev-vdW-DF2": [8.1, 9.0, 9.7], "optB88-vdW": [7.8, 8.8, 9.5], "HSE06-D3(BJ)": [7.4, 8.5, 9.2], "spread": [0.7, 0.5, 0.5]}, "desorption_of_its_by_product": "at once", "log10_chance_that_a_colliding_molecule_reacts_before_it_leaves": {"r²SCAN+rVV10": [-7.0, -6.6, -6.2], "rev-vdW-DF2": [-10.1, -9.0, -8.3], "optB88-vdW": [-7.2, -6.7, -6.4], "HSE06-D3(BJ)": [-6.7, -6.3, -6.0], "spread": [3.4, 2.7, 2.3]}, "log10_rate_per_site_per_second_if_it_were_the_only_reaction": {"r²SCAN+rVV10": [-3.0, -2.4, -2.0], "rev-vdW-DF2": [-5.8, -4.8, -4.1], "optB88-vdW": [-3.1, -2.5, -2.2], "HSE06-D3(BJ)": [-3.2, -2.1, -1.8], "spread": [2.8, 2.7, 2.3]}}, {"equation": "[C₂H₃O₂]* + TiCl₄ → Cl* + [C₂H₃O₂]TiCl₃, where the inhibitor's group is in square brackets", "vibrations": "estimated", "over_its_transition_state_from_the_bound_molecule": {"log10_prefactor_per_second_at_250_C": 13.1, "log10_rate_constant_per_second": {"r²SCAN+rVV10": [-8.0, -4.0, -1.2], "rev-vdW-DF2": [-5.0, -1.5, 0.8], "optB88-vdW": [-5.6, -2.1, 0.4], "HSE06-D3(BJ)": [-8.1, -4.1, -1.3], "spread": [3.1, 2.6, 2.1]}}, "log10_rate_per_site_per_second_if_it_were_the_only_reaction": {"r²SCAN+rVV10": [-8.4, -6.7, -5.7], "rev-vdW-DF2": [-8.6, -7.1, -6.0], "optB88-vdW": [-6.3, -5.1, -4.3], "HSE06-D3(BJ)": [-8.2, -6.2, -5.2], "spread": [2.3, 2.0, 1.7]}}]}}, "on_the_layer_with_one_molecule_missing": {"the_layer_alone": {"room_above_the_roomiest_site_Å": 3.6, "gap_eV": {"r²SCAN+rVV10": 4.02, "HSE06-D3(BJ)": 4.93}, "band_edges_from_the_vacuum_eV": {"r²SCAN+rVV10": {"highest_filled": -5.16, "lowest_empty": -1.15}, "HSE06-D3(BJ)": {"highest_filled": -5.79, "lowest_empty": -0.87}}, "dipole_e_Å": 0.08}, "binding": {"value": {"quantity": "adsorption energy of the whole precursor, which is negative where it binds", "eV": {"r²SCAN+rVV10": -1.43, "HSE06-D3(BJ)": -1.53, "optB88-vdW": -1.4, "rev-vdW-DF2": -1.14, "ωB97M-V": -1.52}, "agreement": "The slab's 5 methods with dispersion agree on the sign, and span 0.39 eV, or 27% of r²SCAN+rVV10's value."}, "held_by": "bonding of its Ti to an inhibitor's O, bonding of its Ti to the face's N and hydrogen bonding of its Cl to the face's H", "shortest_distances_Å": {"its Cl to the face's H": 2.25, "its Ti to the face's N": 2.27, "its Ti to an inhibitor's O": 2.06}, "height_of_its_Ti_above_the_undisturbed_layer's_highest_heavy_atom_Å": -0.6, "bader_charge_of_the_bound_molecule_e": -0.17}, "reactions": [{"sort": "exchange of its Cl with the face's N–H", "equation": "N–H* + TiCl₄ → N–TiCl₃* + HCl"}, {"sort": "an attack at the O that anchors the inhibitor, with a ligand going to the face's Si", "equation": "[C₂H₃O₂]* + TiCl₄ → Cl* + [C₂H₃O₂]TiCl₃", "outcome": "DFT converged a saddle, which in the learned potential leads from the whole precursor to the products. On the way in between the inhibitors, the potential found no hump that lay above both its own top of the reaction and a level 1.1 eV under the gas.", "values": [{"quantity": "energy of the saddle, from the layer and the gas apart", "eV": {"r²SCAN+rVV10": 0.78, "HSE06-D3(BJ)": 0.62, "optB88-vdW": 0.69, "rev-vdW-DF2": 0.89, "ωB97M-V": 0.65}, "agreement": "The slab's 5 methods with dispersion agree on the sign, and span 0.27 eV, or 35% of r²SCAN+rVV10's value."}, {"quantity": "barrier, from the bound precursor to the saddle", "eV": {"r²SCAN+rVV10": 2.21, "HSE06-D3(BJ)": 2.15, "optB88-vdW": 2.09, "rev-vdW-DF2": 2.03, "ωB97M-V": 2.17}, "agreement": "The slab's 5 methods with dispersion span 0.18 eV, or 8% of r²SCAN+rVV10's value."}, {"quantity": "reaction energy with all the products on the surface, from the layer and the gas apart", "eV": {"r²SCAN+rVV10": -0.37, "HSE06-D3(BJ)": -0.53, "optB88-vdW": -0.54, "rev-vdW-DF2": -0.35, "ωB97M-V": -0.43}, "agreement": "The slab's 5 methods with dispersion agree on the sign, and span 0.19 eV, or 51% of r²SCAN+rVV10's value."}, {"quantity": "reaction energy with its last product in the gas, from the layer and the gas apart", "eV": {"r²SCAN+rVV10": 0.22, "HSE06-D3(BJ)": 0.21, "optB88-vdW": 0.28, "rev-vdW-DF2": 0.2, "ωB97M-V": 0.28}, "agreement": "The slab's 5 methods with dispersion agree on the sign, and span 0.08 eV, or 36% of r²SCAN+rVV10's value."}], "states": [{"state": "the reaction's top", "energy_eV": 0.78, "lengths_Å": {"Ti122–O110": 2.08, "Cl123–Si71": 2.31, "Ti122–Cl123": 2.5, "O110–Si71": 2.1}, "height_of_its_Ti_above_the_undisturbed_layer's_highest_heavy_atom_Å": -1.1, "bonded_neighbours_Å": {"Si71": "N66 1.77, N58 1.80, N70 1.83, O110 2.10, Cl123 2.31", "O110": "C109 1.35, Ti122 2.08, Si71 2.10", "Ti122": "O110 2.08, Cl125 2.22, Cl124 2.22, Cl126 2.24, Cl123 2.50, N70 2.26", "Cl123": "Si71 2.31, Ti122 2.50"}, "bader_charges_e": {"Si71": 3.08, "O110": -1.3, "Ti122": 2.12, "Cl123": -0.69}, "gap_eV": {"r²SCAN+rVV10": 1.3, "HSE06-D3(BJ)": 2.38}, "dipole_e_Å": -0.3}, {"state": "the products on the surface", "energy_eV": -0.37, "lengths_Å": {"Ti122–O110": 1.77, "Cl123–Si71": 2.07, "Ti122–Cl123": 3.45, "O110–Si71": 4.66}, "height_of_its_Ti_above_the_undisturbed_layer's_highest_heavy_atom_Å": 1.2, "bonded_neighbours_Å": {"Si71": "N66 1.73, N70 1.76, N58 1.79, Cl123 2.07", "O110": "C109 1.37, Ti122 1.77", "Ti122": "O110 1.77, Cl124 2.19, Cl125 2.19, Cl126 2.19", "Cl123": "Si71 2.07"}, "bader_charges_e": {"Si71": 3.13, "O110": -1.14, "Ti122": 2.11, "Cl123": -0.79}, "gap_eV": {"r²SCAN+rVV10": 1.41, "HSE06-D3(BJ)": 2.45}, "dipole_e_Å": -0.27}, {"state": "the surface without what leaves", "energy_eV": 0.22, "lengths_Å": {"Cl123–Si71": 2.07}, "bonded_neighbours_Å": {"Si71": "N66 1.74, N70 1.76, N58 1.79, Cl123 2.07", "Cl123": "Si71 2.07"}, "bader_charges_e": {"Si71": 3.13, "Cl123": -0.8}, "gap_eV": {"r²SCAN+rVV10": 3.99, "HSE06-D3(BJ)": 4.91}, "dipole_e_Å": 0.02}]}], "rates": {"celsius": [150, 250, 350], "gas_pressure_Pa": 10, "log10_collisions_with_a_site_per_second": [4.3, 4.2, 4.2], "the_whole_molecule": {"vibrations": "estimated", "entropy_of_adsorption_J_per_mol_K_at_250_C_and_1_bar": -180, "desorption": {"log10_prefactor_per_second_at_250_C": 17.4, "arrhenius_activation_energy_eV_at_250_C": {"r²SCAN+rVV10": 1.46, "rev-vdW-DF2": 1.17, "optB88-vdW": 1.43, "HSE06-D3(BJ)": 1.56, "ωB97M-V": 1.55}, "log10_rate_constant_per_second": {"r²SCAN+rVV10": [0.0, 3.3, 5.6], "rev-vdW-DF2": [3.4, 6.1, 7.9], "optB88-vdW": [0.3, 3.6, 5.8], "HSE06-D3(BJ)": [-1.2, 2.4, 4.8], "ωB97M-V": [-1.1, 2.4, 4.8], "spread": [4.6, 3.7, 3.1]}}, "log10_share_of_sites_taken_if_it_did_not_react": {"r²SCAN+rVV10": [0.0, -0.1, -1.4], "rev-vdW-DF2": [-0.1, -1.9, -3.7], "optB88-vdW": [0.0, -0.1, -1.6], "HSE06-D3(BJ)": [0.0, 0.0, -0.7], "ωB97M-V": [0.0, 0.0, -0.7], "spread": [0.1, 1.9, 3.0]}}, "reactions": [{"equation": "N–H* + TiCl₄ → N–TiCl₃* + HCl"}, {"equation": "[C₂H₃O₂]* + TiCl₄ → Cl* + [C₂H₃O₂]TiCl₃, where the inhibitor's group is in square brackets", "vibrations": "estimated", "over_its_transition_state_from_the_bound_molecule": {"log10_prefactor_per_second_at_250_C": 13.1, "log10_rate_constant_per_second": {"r²SCAN+rVV10": [-13.8, -8.7, -5.2], "rev-vdW-DF2": [-11.6, -6.9, -3.7], "optB88-vdW": [-12.4, -7.5, -4.2], "HSE06-D3(BJ)": [-13.1, -8.1, -4.7], "ωB97M-V": [-13.3, -8.3, -4.8], "spread": [2.2, 1.8, 1.5]}}, "log10_rate_per_site_per_second_if_it_were_the_only_reaction": {"r²SCAN+rVV10": [-13.8, -8.7, -6.6], "rev-vdW-DF2": [-11.7, -8.8, -7.4], "optB88-vdW": [-12.4, -7.6, -5.8], "HSE06-D3(BJ)": [-13.1, -8.1, -5.4], "ωB97M-V": [-13.3, -8.3, -5.6], "spread": [2.1, 1.2, 2.0]}}]}}, "run_times": ["annealing of the layer with the learned potential PET-MAD and D3(BJ), 2 runs (121 to 125 atoms): 413 to 1,062 s each on 16 vCPUs (AMD EPYC).", "search for the precursor's poses on the layer with the learned potential PET-MAD and D3(BJ), 2 runs (126 to 130 atoms): 994 to 1,194 s each on 16 vCPUs (AMD EPYC).", "search for the precursor's reaction in the layer with the learned potential PET-MAD and D3(BJ), 4 runs (126 to 130 atoms): 2,478 to 4,297 s each on 16 vCPUs (AMD EPYC).", "r²SCAN+rVV10 relaxation of a molecule in the DFT code, with the learned potential PET-MAD choosing the steps, 6 runs (2 to 11 atoms): 15 to 58 s each on 8 vCPUs (AMD EPYC).", "r²SCAN+rVV10 single point of a molecule in the DFT code, with a search for lower electronic states, 6 runs (2 to 11 atoms): 16 to 64 s each on 8 vCPUs (AMD EPYC).", "r²SCAN+rVV10 relaxation, with the learned potential PET-MAD choosing the steps, 15 runs (115 to 130 atoms): 20 to 211 s each on 16 vCPUs (AMD EPYC, Intel Xeon).", "anneals by molecular dynamics, and relaxations with a learned potential, and not DFT, 6 runs (126 to 130 atoms): 145 to 168 s each on one shared H100.", "r²SCAN+rVV10 single point, with a search for lower electronic states, 15 runs (115 to 130 atoms): 54 to 118 s each on 16 vCPUs (AMD EPYC, Intel Xeon).", "r²SCAN+rVV10 search for a saddle in the DFT code, with the learned potential PET-MAD choosing the steps, 4 runs (126 to 130 atoms): 71 to 100 s each on 16 vCPUs (AMD EPYC, Intel Xeon).", "search for a free molecule's chelates with the learned potential PET-MAD and D3(BJ), 4 runs (11 atoms): 31 to 70 s each on 8 vCPUs (AMD EPYC).", "rev-vdW-DF2 single point, with a search for lower electronic states, 2 runs (121 to 125 atoms): 44 to 51 s each on 16 vCPUs (AMD EPYC).", "optB88-vdW single point, with a search for lower electronic states, 2 runs (121 to 125 atoms): 45 to 51 s each on 16 vCPUs (AMD EPYC).", "HSE06-D3(BJ) single point, with a search for lower electronic states, 2 runs (121 to 125 atoms): 18 to 20 s each on one H200.", "rev-vdW-DF2 single point of a molecule in the DFT code, with a search for lower electronic states, 4 runs (2 to 11 atoms): 15 to 48 s each on 8 vCPUs (AMD EPYC).", "optB88-vdW single point of a molecule in the DFT code, with a search for lower electronic states, 4 runs (2 to 11 atoms): 11 to 48 s each on 8 vCPUs (AMD EPYC).", "HSE06-D3(BJ) single point of a molecule in the DFT code, with a search for lower electronic states, 2 runs (2 to 5 atoms): 14 to 22 s each on 8 vCPUs (AMD EPYC).", "HSE06-D3(BJ) single point of a molecule in the DFT code, with a search for lower electronic states, 2 runs (11 atoms): 15 to 16 s each on one H200.", "rev-vdW-DF2 single points on 6 structures in the DFT code, with a search for lower electronic states (130 atoms): 263 s on 16 vCPUs (AMD EPYC).", "optB88-vdW single points on 6 structures in the DFT code, with a search for lower electronic states (130 atoms): 335 s on 16 vCPUs (AMD EPYC).", "HSE06-D3(BJ) single points on 6 structures in the DFT code, with a search for lower electronic states (130 atoms): 79 s on one H200.", "r²SCAN+rVV10 force constants by finite differences in the DFT code, 4 runs (121 to 130 atoms): 129 to 822 s each on 16 vCPUs (AMD EPYC, Intel Xeon).", "r²SCAN+rVV10 force constants by finite differences in the DFT code (5 atoms): 97 s on 8 vCPUs (AMD EPYC).", "ωB97M-V single point, with a search for lower electronic states (121 atoms): 24 s on one H200.", "ωB97M-V single point of a molecule in the DFT code, with a search for lower electronic states, 2 runs (2 to 5 atoms): 35 to 50 s each on 8 vCPUs (AMD EPYC).", "ωB97M-V single point of a molecule in the DFT code, with a search for lower electronic states (11 atoms): 18 s on one H200.", "rev-vdW-DF2 single points on 7 structures in the DFT code, with a search for lower electronic states (126 atoms): 327 s on 16 vCPUs (AMD EPYC).", "optB88-vdW single points on 7 structures in the DFT code, with a search for lower electronic states (126 atoms): 443 s on 16 vCPUs (AMD EPYC).", "HSE06-D3(BJ) single points on 7 structures in the DFT code, with a search for lower electronic states (126 atoms): 123 s on one H200.", "ωB97M-V single points on 7 structures in the DFT code, with a search for lower electronic states (126 atoms): 178 s on one H200."]}